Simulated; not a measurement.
{"formula": "SrPt2In2", "space_group": "P2_1/m", "property": "relaxed structure and formation energy", "method": {"name": "r²SCAN", "program": "our DFT code", "known_error": "On alloys and other crystals with few anions or none in our tests, it missed measured formation enthalpies by 0.05 eV per atom and volumes by 1.5% on average. Its competing phases and elements may have used one too. Put on one zero, their energies agreed within 0.13 meV per atom in nine of ten, but about one magnetic run in fifty ended in another state."}, "notes": ["A learned potential took the relaxation's first steps, and DFT finished it. No distortion of lower symmetry was looked for, except any that an order of spins or orbitals brings, so the crystal may be unstable against one.", "The values with spin–orbit coupling rest on a further run, with no atom moved. All the others leave it out. In our tests on six compounds, our DFT code and VASP differed by 0.01 eV per atom on average in the coupling's effect on the formation energy.", "The hull is built from a list of measured and predicted phases of these elements, in the same method. Most of those were relaxed by a learned potential and then loosely by DFT, which in a few left the potential's cell as it was.", "In our tests the cohesive energies of 22 transition metals missed by 0.4 eV per atom on average, and a compound carries its elements' errors in proportion.", "The states at the Fermi level are averaged over about 0.1 eV.", "A label such as Pt1 counts that element's sites, in the structure's order.", "The formation energy is relative to fcc Sr (ferromagnetic in r²SCAN, unlike the real metal; the moments lower that metal by about 8 meV per Sr atom), fcc Pt and tetragonal In."], "caution": "Some of these results are doubtful; see the notes after them.", "values": {"formation_energy_eV_per_atom": -0.813, "energy_above_hull_meV_per_atom": 0, "cohesive_energy_eV_per_atom": 4.4, "band_gap_eV": 0.0, "states_at_fermi_level_per_eV_per_atom": 0.45, "unenhanced_sommerfeld_coefficient_mJ_per_K2_per_mol_of_atoms": 1.07, "density_g_per_cm3": 10.02, "volume_Å3_per_atom": 23.44, "magnetic_order": "none", "formation_energy_with_spin_orbit_eV_per_atom": -0.781, "band_gap_with_spin_orbit_eV": 0.0, "states_at_fermi_level_with_spin_orbit_per_eV_per_atom": 0.46, "dimensions_of_bonding": 3, "is_polar": false, "nearest_neighbours_Å": {"Pt–In": 2.67, "Sr–Pt": 3.1}, "neighbours": {"Sr": "7 Pt at 3.10 to 3.65 Å and 8 In at 3.51 to 3.70 Å", "Pt1": "5 In (1 at 2.67, 2 at 2.71 and 2 at 2.77 Å) and 4 Sr (2 at 3.55 and 2 at 3.65 Å)", "Pt2": "4 In (1 at 2.68, 1 at 2.71 and 2 at 2.73 Å), 2 Pt at 2.82 Å and 3 Sr (1 at 3.10 and 2 at 3.40 Å)", "In1": "5 Pt at 2.67 to 2.73 Å, 4 Sr (2 at 3.53 and 2 at 3.68 Å) and 2 In at 3.69 Å", "In2": "4 Pt (2 at 2.71 and 2 at 2.77 Å), 4 In (2 at 3.32 and 2 at 3.38 Å) and 4 Sr (2 at 3.51, 1 at 3.66 and 1 at 3.70 Å) [distorted cuboctahedron]"}, "lowest_mixture_of_other_formulas": [{"formula": "Sr4Pt9In13", "space_group": "P-6m2", "share_of_atoms": 0.612, "formation_energy_eV_per_atom": -0.768, "structure_is_by_analogy": true}, {"formula": "Sr2Pt3In4", "space_group": "P-62m", "share_of_atoms": 0.212, "formation_energy_eV_per_atom": -0.817, "structure_is_from": "the Materials Project"}, {"formula": "SrPt2", "space_group": "Fd-3m", "share_of_atoms": 0.176, "formation_energy_eV_per_atom": -0.946, "structure_is_from": "the Materials Project"}], "energy_above_that_mixture_meV_per_atom": -4}, "structure": {"cell": {"a": 4.863, "b": 4.592, "c": 10.524, "beta": 93.97}, "sites": [["Sr", "2e", 0.2224, 0.25, 0.2424], ["Pt", "2e", 0.2747, 0.25, 0.6312], ["Pt", "2e", 0.8315, 0.25, 0.9963], ["In", "2e", 0.3185, 0.25, 0.8856], ["In", "2e", 0.7551, 0.25, 0.5052]], "relaxed_in": "r²SCAN", "before_relaxation": {"source": "a calculated one from the Alexandria database", "space_group": "P2_1/m", "cell": {"a": 4.896, "b": 4.635, "c": 10.615, "beta": 93.81}, "sites": [["Sr", "2e", 0.2227, 0.25, 0.2419], ["Pt", "2e", 0.2744, 0.25, 0.6313], ["Pt", "2e", 0.8311, 0.25, 0.9962], ["In", "2e", 0.3188, 0.25, 0.8851], ["In", "2e", 0.7555, 0.25, 0.5052]]}}, "notes_on_the_results": {"notes": ["Learned potentials relaxed some other structures of this formula and put them higher, and DFT didn't calculate them, so one may still be lower. The nearest is in space group I4/mmm, and is estimated to lie about 5 meV per atom higher.", "The relaxed crystal is itself among the listed phases, one from Alexandria.", "No lower state came from starting with parallel spins."]}, "run_times": {"relaxation_and_ground_state": ["The learned potential PET-MAD, first guess at the structure, which DFT may not use (10 atoms): 19 s on 4 vCPUs (AMD EPYC).", "Our DFT code, r²SCAN single point, 2 runs (10 atoms): 17 s (50 k-points, spin-polarised) and 17 s (144 k-points, light settings) on 4 vCPUs (AMD EPYC).", "Our DFT code, r²SCAN single point, 3 runs (10 atoms): from 11 s (144 k-points, spin-polarised, light settings) to 15 s (384 k-points) on 16 vCPUs (AMD EPYC), summing to 38 s.", "Our DFT code, r²SCAN relaxation, 2 runs (10 atoms): 15 s (168 k-points, 5 steps) and 27 s (384 k-points, 4 steps) on 16 vCPUs (AMD EPYC).", "Our DFT code, r²SCAN single point with band energies (10 atoms, 196 k-points, bands at 280 k-points): 20 s on 16 vCPUs (AMD EPYC).", "Our DFT code, r²SCAN single point with density of states (10 atoms, 96 k-points, 768-point k-mesh for the density of states): 16 s on 16 vCPUs (AMD EPYC).", "Our DFT code, r²SCAN+SOC single point with density of states (10 atoms, 96 k-points, 768-point k-mesh for the density of states): 63 s on 16 vCPUs (AMD EPYC).", "Together these used 51 vCPU-minutes."]}}